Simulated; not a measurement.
{"formula": "TaTcIrAl", "space_group": "F-43m", "property": "relaxed structure and formation energy", "method": {"name": "r²SCAN", "program": "dft", "known_error": "On alloys and other crystals with few anions or none in our tests, it missed measured formation enthalpies by 0.05 eV per atom and volumes by 1.5% on average. Its competing phases and elements may have used any of our builds. Put on one zero, their energies agreed within 0.13 meV per atom in nine of ten, but about one magnetic run in fifty ended in another state."}, "notes": ["A learned potential took the relaxation's first steps, and DFT finished it. No distortion of lower symmetry was looked for, except any that an order of spins or orbitals brings, so the crystal may be unstable against one.", "The values with spin–orbit coupling rest on a further run, with no atom moved. All the others leave it out.", "The hull is built from a list of measured and predicted phases of these elements, in the same method. Most of those were relaxed by a learned potential and then loosely by DFT, which in a few left the potential's cell as it was.", "In our tests the cohesive energies of 22 transition metals missed by 0.4 eV per atom on average, and a compound carries its elements' errors in proportion.", "The density takes Tc's mass number as 98.", "The formation energy is relative to bcc Ta, hcp Tc, fcc Ir and fcc Al.", "Our list of phases has no other structure of this formula, so none was compared.", "Technetium has no stable isotope, so this crystal is radioactive."], "caution": "Some of these results are doubtful; see the notes after them.", "values": {"formation_energy_eV_per_atom": -0.826, "energy_above_hull_meV_per_atom": 0, "cohesive_energy_eV_per_atom": 7.06, "band_gap_eV": 0.0, "states_at_fermi_level_per_eV_per_atom": 0.02, "unenhanced_sommerfeld_coefficient_mJ_per_K2_per_mol_of_atoms": 0.06, "density_g_per_cm3": 13.9, "volume_Å3_per_atom": 14.87, "magnetic_order": "none", "formation_energy_with_spin_orbit_eV_per_atom": -0.828, "band_gap_with_spin_orbit_eV": 0.0, "states_at_fermi_level_with_spin_orbit_per_eV_per_atom": 0.03, "dimensions_of_bonding": 3, "is_polar": false, "nearest_neighbours_Å": {"Ta–Ir": 2.68, "Ta–Tc": 2.68, "Tc–Al": 2.68}, "neighbours": {"Ta": "4 Tc at 2.68 Å, 4 Ir at 2.68 Å and 6 Al at 3.10 Å", "Tc": "4 Al at 2.68 Å, 4 Ta at 2.68 Å and 6 Ir at 3.10 Å", "Ir": "4 Ta at 2.68 Å, 4 Al at 2.68 Å and 6 Tc at 3.10 Å", "Al": "4 Tc at 2.68 Å, 4 Ir at 2.68 Å and 6 Ta at 3.10 Å"}, "lowest_mixture_of_other_formulas": [{"formula": "IrAl", "space_group": "Pm-3m", "share_of_atoms": 0.5, "formation_energy_eV_per_atom": -1.037, "structure_is_from": "the Materials Project"}, {"formula": "TaTc", "space_group": "Pm-3m", "share_of_atoms": 0.5, "formation_energy_eV_per_atom": -0.58, "structure_is_from": "the Materials Project"}], "energy_above_that_mixture_meV_per_atom": -18}, "structure": {"cell": {"a": 6.197}, "sites": [["Ta", "4a", 0, 0, 0], ["Tc", "4c", 0.25, 0.25, 0.25], ["Ir", "4d", 0.75, 0.75, 0.75], ["Al", "4b", 0.5, 0.5, 0.5]], "relaxed_in": "r²SCAN", "before_relaxation": {"source": "a calculated one from the Open Quantum Materials Database", "space_group": "F-43m", "cell": {"a": 6.237}, "sites": [["Ta", "4a", 0, 0, 0], ["Tc", "4c", 0.25, 0.25, 0.25], ["Ir", "4d", 0.75, 0.75, 0.75], ["Al", "4b", 0.5, 0.5, 0.5]]}}, "notes_on_the_results": {"notes": ["The states at the Fermi level are averaged over about 0.1 eV. Its bands overlap so little that this average may be what gives it most of them, so they and the Sommerfeld coefficient are only rough.", "No lower state came from starting with parallel spins.", "It has no gap, as the valence and conduction bands overlap, by at least 0.13 eV.", "With spin–orbit coupling it has no gap, as the valence and conduction bands overlap by at least 0.12 eV. Without it there is none, as they overlap by at least 0.13 eV. The two overlaps come from different k-points, so a change in them needn't all be the coupling's.", "Its bands, in r²SCAN, touch or overlap only slightly, and that functional can close a real gap."]}, "run_times": {"relaxation_and_ground_state": ["The learned potential PET-MAD, first guess at the structure, which DFT may not use (4 atoms): 13 s on 4 vCPUs (AMD EPYC).", "r²SCAN single point, 4 runs (4 atoms): from 3 s (8×8×8 k-mesh, light settings) to 8 s (8×8×8 k-mesh, spin-polarised, light settings) on 4 vCPUs (Intel Xeon), summing to 23 s.", "r²SCAN relaxation, 2 runs (4 atoms, 4 steps): 10 s (9×9×9 k-mesh) and 18 s (15×15×15 k-mesh) on 4 vCPUs (Intel Xeon).", "r²SCAN single point with band energies, 4 runs (4 atoms, 9×9×9 k-mesh): from 4 s (bands at 11 k-points) to 16 s (bands at 376 k-points) on 4 vCPUs, summing to 38 s.", "r²SCAN single point with density of states (4 atoms, 13×13×13 k-mesh): 7 s on 4 vCPUs (AMD EPYC).", "r²SCAN+SOC single point with density of states (4 atoms, 13×13×13 k-mesh): 7 s on 16 vCPUs (Intel Xeon).", "r²SCAN+SOC single point with band energies (4 atoms, 13×13×13 k-mesh, bands at 8 k-points): 13 s on 4 vCPUs (AMD EPYC).", "Together these used 10 vCPU-minutes."]}}